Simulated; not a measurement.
{"formula": "Ti3IrO", "space_group": "I4/mcm", "property": "magnetic moments under pressure", "method": {"name": "r²SCAN, from cells of slightly less and more volume with the shape and atoms relaxed, at 0 K", "program": "dft", "known_error": "In our tests of r²SCAN on three strongly magnetic metals, the net moment's fall with pressure was within 12% of the measured one in two of them, but three times too small in YFe₂, and in 29 crystals whose d ln m/d ln V was 1 or more, another meta-GGA found no magnetic order in half, and typically differed by a factor of two in the rest."}, "notes": ["The values leave out spin–orbit coupling."], "caution": "Some of these results are doubtful; see the notes after them.", "structure": {"cell": {"a": 5.68, "c": 8.329}, "sites": [["Ti", "4a", 0, 0, 0.25], ["Ti", "8h", 0.1969, 0.6969, 0], ["Ir", "4b", 0, 0.5, 0.25], ["O", "4c", 0, 0, 0]], "relaxed_in": "r²SCAN", "starting_structure": "a calculated one from the Open Quantum Materials Database"}, "values": {"log_moment_slope_with_log_volume": 17.4, "hydrostatic_bulk_modulus_GPa": 208}, "ground_state": {"method": "r²SCAN", "program": "dft", "energy_above_hull_meV_per_atom": 6, "magnetic_order": "antiferromagnetic", "kind_of_order_is_decided_in_this_method": false}, "notes_on_the_results": {"notes": ["With 2% less and more volume (steps of 0.02 in ln V), and the shape and atoms relaxed, in the same magnetic order, the pressure changes by +4.35 and −3.96 GPa, which is a bulk modulus of 208 GPa. Each 1% of volume changes a by 0.34% and c by 0.32%.", "The integral of the spin density's size, which is 0.07 μB per atom, changes by −37.03% when squeezed and by +32.52% when stretched, so d ln m/d ln V is 17.39.", "Its elastic constants didn't settle whether the structure is mechanically stable, and these results are for it with its symmetry kept.", "The remaining notes are on the crystal's structure and ground state.", "Another structure of this formula, one from OQMD in space group Cmcm, lies 6 meV per atom below the crystal.", "The magnetic order is undecided, since the lowest states are too close to rank with confidence. Only some starts reach its moments, and DFT often gives such a metal moments that the real one lacks, so this one's may not be real."]}, "run_times": {"this_property": ["r²SCAN relaxation in a fixed cell, 6 runs (20 atoms, 360 k-points, spin-polarised): from 35 s (1 step) to 2.1 min (2 steps) on 16 vCPUs (AMD EPYC), summing to 9.5 min."]}}